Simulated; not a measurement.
{"formula": "CrAmO6", "space_group": "C2", "property": "one free layer's structure and bands, and the energy to peel it off the crystal", "method": {"name": "r²SCAN+rVV10, with HSE06 for the gap that is marked so", "program": "our DFT code", "known_error": "Layers with moments or a Hubbard U are all but untested against measurement, and in our tests of r²SCAN+rVV10 on others its exfoliation energies lay within the wide scatter of measurements for three crystals and 35% under the one measurement for a fourth, the gaps of 11 monolayers were on average a fifth narrower than tunnelling spectra give on a substrate (which itself narrows them), and the ionisation energies of three dichalcogenides were within 0.15 eV of the usual values on a substrate, so that with the narrow gaps their affinities came out 0.4 to 0.6 eV too large, while wide-gap BN's ionisation energy was 1.5 eV too small. Those tests were all without HSE06."}, "notes": ["Here k is in the reciprocal vectors of the layer's cell.", "The f electrons may fill other orbitals in each run in HSE06 or with spin–orbit coupling, which isn't checked, so those gaps are less sure.", "The layer's other figures leave out spin–orbit coupling.", "The free layer keeps the order of spins that it has within the crystal, and no other was tried.", "The shortest contact between the crystal's layers is O–O.", "The layer was relaxed with about 14 Å of vacuum between its images, keeping its symmetry, and wasn't tested for distortions or unstable vibrations. Its cell is converged to about 0.3% by its stress, with any steps made between relaxations in fixed cells.", "The space group and the ground state are the bulk crystal's, as are the sizes of the errors in the later notes, though their warnings about the method hold for the layer too.", "The remaining notes are on the crystal's structure and ground state.", "Nearly all the compounds of Am from which the hull is built are copies of like elements' compounds, so a missing competing phase is likelier than usual.", "A partly filled 5f shell has several states in r²SCAN, and a calculation can end in one that is up to 0.1 eV per atom above the lowest, with another gap and another ranking of the magnetic orders. In our tests against measurement, r²SCAN bound trivalent americium too weakly, by about 0.8 eV for each Am atom, and tetravalent by 0.4. So it can make americium divalent where it really isn't.", "r²SCAN puts the filled 5f levels of americium too high and the empty ones too low, so the real gap may be much wider than r²SCAN's, as it was by 1.5 to 2 eV in our tests of three dioxides.", "r²SCAN+rVV10 can choose the wrong magnetic order, or give one to a crystal that really has none."], "caution": "Some of these results are doubtful; see the notes after them.", "values": {"exfoliation_energy_meV_per_Å2": 17.8, "exfoliation_energy_meV_per_atom": 57, "exfoliation_energy_from_a_better_stacking_meV_per_Å2": 19.1, "layer_band_gap_eV": 1.56, "layer_gap_is_direct": true, "layer_valence_top_at": "a point near k = (0.44, −0.22)", "layer_conduction_bottom_at": "a point near k = (0.44, −0.22)", "layer_band_gap_hse06_eV": 2.94, "layer_band_gap_with_spin_orbit_eV": 1.45, "layer_ionisation_energy_eV": 8.18, "layer_electron_affinity_eV": 6.62, "layer_magnetic_order": "ferromagnetic", "layer_net_moment_μB_per_formula_unit": 3.0, "layer_thickness_between_outermost_nuclei_Å": 2.54, "layer_strain_when_freed_percent": {"least": -0.7, "greatest": 0.9}, "layer_spacing_in_the_crystal_Å": 4.27, "shortest_contact_between_layers_Å": 2.82}, "structure": {"free_layer": {"layer_group_in_its_standard_setting": "c211", "cell": {"a": 4.397, "b": 6.209, "gamma": 110.74}, "columns": ["element", "x", "y", "height_Å", "moment_within_its_sphere_μB"], "atoms": [["Cr", 0.0046, 0.0092, 0.0, 0.02], ["Am", 0.2672, 0.5344, 0.0, 2.54], ["O", 0.0021, 0.532, -1.271, -0.17], ["O", 0.2812, 0.1909, -0.947, -0.02], ["O", 0.6845, 0.8465, -0.852, -0.01], ["O", 0.162, 0.8465, 0.852, -0.01], ["O", 0.9097, 0.1909, 0.947, -0.02], ["O", 0.5299, 0.532, 1.271, -0.17]], "relaxed_in": "r²SCAN+rVV10"}, "bulk_crystal": {"cell": {"a": 4.357, "b": 11.697, "c": 4.28, "beta": 94.61}, "sites": [["Cr", "2a", 0, 0, 0], ["Am", "2a", 0, 0.7391, 0], ["O", "4c", 0.2007, 0.9093, 0.2247], ["O", "4c", 0.2291, 0.0806, 0.8044], ["O", "4c", 0.261, 0.7407, 0.7164]], "relaxed_in": "r²SCAN+rVV10", "starting_structure": "a guess, made by putting other elements into another crystal's structure, with its cell estimated from like compounds, by learned potentials and a fit to DFT's volumes"}}, "ground_state": {"method": "r²SCAN+rVV10", "program": "our DFT code", "energy_above_hull_meV_per_atom": 93, "magnetic_order": "ferromagnetic"}, "notes_on_the_results": {"notes": ["By an estimate from runs of rigid layers, the crystal would gain 1.3 meV/Å² by sliding its layers to another stacking.", "Where the edges lie is less sure than the gap, since other valleys may come close.", "In HSE06, by our DFT code, at the same positions and without spin–orbit coupling, the layer's gap is 2.94 eV. With americium this gap may depend on the code: in our one test, of its diiodide, VASP's was 0.4 eV narrower than our DFT code's. The crystal's gap in HSE06 is 2.52 eV.", "In our DFT code's r²SCAN+rVV10, the layer's gap is 1.45 eV with spin–orbit coupling and 1.56 eV without. The run with the coupling was started with the spins along the layer's normal.", "The layer keeps about the crystal's gap, which suggests that its f electrons fill the same orbitals. If they don't, the exfoliation energy may be far off.", "The remaining notes are on the crystal's structure and ground state.", "The ground state's moments on americium are the spins alone, without the orbital moments that spin–orbit coupling brings. The real moments on americium, and their order, may be quite different, or they may vanish."]}, "run_times": {"this_property": ["Our DFT code, r²SCAN+rVV10 single point, 6 runs (8 atoms, 252 k-points, spin-polarised): 26 to 43 s each on 16 vCPUs, summing to 3.6 min.", "Our DFT code, r²SCAN+rVV10 single point, 2 runs (8 atoms, 36 k-points, spin-polarised, cell with vacuum): 61 to 65 s each on 4 vCPUs (AMD EPYC).", "Our DFT code, r²SCAN+rVV10 relaxation in a fixed cell, 4 runs (8 atoms, 36 k-points, spin-polarised, cell with vacuum): from 61 s to 1.9 min (both of those: 5 steps) on 16 vCPUs, summing to 5.8 min.", "Our DFT code, r²SCAN+rVV10 single point with band energies, 7 runs (8 atoms, spin-polarised, cell with vacuum): from 24 s (36 k-points, bands at 46 k-points) to 43 s (36 k-points, bands at 15 k-points) on 16 vCPUs, summing to 3.5 min.", "Our DFT code, HSE06 single point with band energies, 2 runs (8 atoms, spin-polarised): 2.1 min (75 k-points, bands at 3 k-points) and 4.2 min (20 k-points, bands at 5 k-points, cell with vacuum) on 16 vCPUs (AMD EPYC).", "Our DFT code, PBEsol+U single point, 4 runs (8 atoms, spin-polarised): from 7 s (24 k-points) to 21 s (12 k-points, cell with vacuum) on 4 vCPUs (Intel Xeon), summing to 56 s.", "Our DFT code, PBEsol+U search for the lowest filling of the orbitals, 2 runs (8 atoms, spin-polarised, light settings): 21 s (24 k-points) and 62 s (12 k-points, cell with vacuum) on 4 vCPUs (Intel Xeon).", "Our DFT code, HSE06 single point, 2 runs (8 atoms, spin-polarised): 65 s (75 k-points) and 2.5 min (20 k-points, cell with vacuum) on 16 vCPUs (AMD EPYC).", "Our DFT code, r²SCAN+rVV10+SOC single point with band energies, 2 runs (8 atoms, 24 k-points, cell with vacuum): 93 s (with a search for the band edges over many further k-points) and 96 s (bands at 21 k-points) on 16 vCPUs.", "Together these used 7.2 vCPU-hours."]}}